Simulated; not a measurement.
{"title": "On bare monoclinic WO₃(001), SO₂Cl₂ hands one Cl to one W atom, while the rest of it bonds to an O atom", "sort": "barrier of a ligand's transfer to an oxide", "process": "A model of a step in thermal atomic layer etching. Materials and reagents are varied systematically, so this pair needn't be a known or workable etch.", "equation": "O* + SO₂Cl₂ → O–SO₂Cl* + Cl*", "notation": "A star marks what is bound to the surface. Each gas is the one written molecule, though some would condense or form dimers, as those of Al and Ga do strongly.", "surface": "bare monoclinic WO₃(001). The reacting atom is one of the top W atoms, chosen for its low coordination. It starts with 5 O as neighbours. Only paths that hand the ligand to that atom were searched.", "series": [{"series": "On oxides, SO₂Cl₂ hands one Cl to a metal atom, while the rest of it bonds to an O atom", "what_changes": "the surface", "here": "bare monoclinic WO₃(001)"}, {"series": "On bare monoclinic WO₃(001), a reagent hands one Cl to one W atom, while the rest of it bonds to an O atom", "what_changes": "the reagent", "here": "SO₂Cl₂"}], "method": {"slab": "The slab was cut from the bulk crystal, with 4 layers of octahedra, of which the lowest 2 are held. Half of the outer W keep their upright O. Its back is bare and relaxed. For this record DFT relaxed all but the 64 held atoms of the slab's 128 (W₃₂O₉₆), in a periodic cell of 10.42 by 10.42 Å at 90° (1.08 nm²) that is 32.5 Å high.", "dft": "Plane-wave PAW DFT, with a cutoff of 540 eV (around which the plane waves fade out), a 2×2 mesh of k-points shifted from Γ by 0.5 and 0.5 of a step, Gaussian smearing of 0.02 eV and a dipole correction. Each gas is one molecule in a box, at the same cutoff. Structures were converged on r²SCAN+rVV10's own forces, to 0.03 eV/Å unless a doubt says otherwise, by our optimiser, in which a learned potential only chooses the next point. Each energy is then a single point with a search for lower electronic states, magnetic ones included. The values in HSE06-D3(BJ), rev-vdW-DF2 and RPBE are such single points on r²SCAN+rVV10's structures, and not those methods' own minima or saddles. RPBE has no dispersion term, so can put a state that dispersion binds, as it does a large adsorbed molecule, far too high.", "search": "Paths were searched with the potential PET-MAD (PET-MAD-S 1.6, learned from r²SCAN without spin), with D3(BJ) added. From 16 choices of reacting atoms it relaxed 281 poses with the bonds half made, tried to climb from 47 of them to saddles, and drove the bonds from 20 other starts, and found 37 paths, repeats included. The choices were of these sorts: S goes to a bridging O of the same W atom; S goes to a terminal O that isn't bonded to that W atom; S goes to a bridging O that isn't bonded to that W atom. 4 of the lowest paths were then tried in DFT. The record gives one that runs downhill from the gas if there is one, and otherwise the lowest, preferring those without side reactions. Each saddle has a negative curvature in DFT, and was followed down on both sides. A lower path, or another reaction altogether, may exist. Any barrier between the gas and the path's start wasn't searched for in DFT.", "zero_point_terms": "They are harmonic, from the vibrations of 13 atoms at and around the reacting bonds, with all the others held.", "warnings": "The optimiser's points go through the program's interface for dynamics, which can warn of a trajectory's energy whenever the search jumps to an unrelated structure. A real change of electronic state at a given structure shows against its single point, and is then listed as a doubt."}, "known_errors": ["This sort of step hasn't been checked against measurements on surfaces.", "A search with twice the effort and another seed led DFT to a highest saddle or a product over 0.1 eV lower in 8 of 28 repeated cases (by up to 1.19 eV), and to another sort of outcome in 3. On bare oxides alone, it found a lower one in 4 of 7. A finer k-mesh changed 14 cases' energies by 0.003 eV on average (0.4% of their mean size), and by at most 0.01.", "Molecules and crystals passed our check of the changes between like cases, against measured or tabulated enthalpies, which include the vibrations that these energies lack. r²SCAN+rVV10's mean errors, with their shares of the enthalpies' mean size, were 0.17 eV (5%) for 19 sublimations of halides, 0.10 eV (9%) for 13 gaseous dimers and adducts, 0.31 eV (33%) for 9 gas reactions that each exchange two to four F for Cl (half of it from InF₃ alone) and 0.33 eV (35%) for 4 reactions that form gaseous acetylacetonates. In the first two groups its values mostly lie above the enthalpies. On r²SCAN+rVV10's structures the four shares were 4, 8, 50 and 52% in HSE06-D3(BJ); 11, 10, 39 and 46% in rev-vdW-DF2; 43, 42, 41 and 53% in RPBE; 4, 5, 35 and 24% in ωB97M-V.", "Energies are electronic ones, extrapolated to no smearing, with no zero-point, thermal or entropy terms and no spin–orbit coupling. They hold for this slab and coverage, and the slab's size wasn't varied for this case.", "Products in which the halogen has also taken the site of one of the surface's O weren't sought, so the series leave out the few that turned up. "], "doubts": ["The crystal's relaxed lattice is up to 2.5% from the measured one (Acta Cryst. B 25, 1420), and the slab's W planes lie 3 to 4% further apart than in that relaxed crystal."], "reacting_bonds": {"site_and_mechanism": "S goes to a terminal O that isn't bonded to that W atom", "bonds_to_form": ["Cl132–W107", "S129–O127"], "bonds_to_break": ["S129–Cl132"]}, "outcome": "One saddle was found on the path.", "values": [{"quantity": "barrier", "definition": "The energy of the saddle less that of the adsorbed complex. The path itself starts 0.32 eV above the latter, and no barrier between those two was calculated.", "eV": {"r²SCAN+rVV10": 1.87, "HSE06-D3(BJ)": 2.39, "rev-vdW-DF2": 1.72, "RPBE": 2.08}, "agreement": "The slab's 3 methods with dispersion span 0.67 eV, or 36% of r²SCAN+rVV10's value.", "zero_point_term_to_add_eV": {"r²SCAN+rVV10": -0.03}}, {"quantity": "saddle's energy from the gas", "definition": "The energy of the saddle less that of the reactants apart. It's negative where the saddle lies below the gas's level.", "eV": {"r²SCAN+rVV10": 1.05, "HSE06-D3(BJ)": 1.54, "rev-vdW-DF2": 1.11, "RPBE": 2.41}, "agreement": "The slab's 3 methods with dispersion agree on the sign, and span 0.49 eV, or 47% of r²SCAN+rVV10's value. RPBE, without dispersion, has the same sign as r²SCAN+rVV10.", "zero_point_term_to_add_eV": {"r²SCAN+rVV10": 0.0}}, {"quantity": "reverse barrier", "definition": "The energy of the saddle less that of the path's end.", "eV": {"r²SCAN+rVV10": 2.27, "HSE06-D3(BJ)": 2.36, "rev-vdW-DF2": 1.89, "RPBE": 1.54}, "agreement": "The slab's 3 methods with dispersion span 0.47 eV, or 21% of r²SCAN+rVV10's value.", "zero_point_term_to_add_eV": {"r²SCAN+rVV10": -0.06}}, {"quantity": "largest rise", "definition": "Each method's own largest rise from one state to a later one, between the reactants and the products, among the states that it calculated. In r²SCAN+rVV10 it's from the adsorbed complex to the saddle.", "eV": {"r²SCAN+rVV10": 1.87, "HSE06-D3(BJ)": 2.39, "rev-vdW-DF2": 1.72, "RPBE": 2.41}, "agreement": "The slab's 3 methods with dispersion span 0.67 eV, or 36% of r²SCAN+rVV10's value.", "zero_point_term_to_add_eV": {"r²SCAN+rVV10": -0.03}}, {"quantity": "adsorption energy", "definition": "The energy of the adsorbed complex less that of the reactants apart. It's negative where the gas binds, before it reacts. Only places near the reacting sites were searched.", "eV": {"r²SCAN+rVV10": -0.82, "HSE06-D3(BJ)": -0.85, "rev-vdW-DF2": -0.61, "RPBE": 0.33}, "agreement": "The slab's 3 methods with dispersion agree on the sign, and span 0.24 eV, or 29% of r²SCAN+rVV10's value. RPBE, without dispersion, has the opposite sign to r²SCAN+rVV10.", "zero_point_term_to_add_eV": {"r²SCAN+rVV10": 0.03}}, {"quantity": "reaction energy", "definition": "The energy of the path's end less that of the reactants apart. It's negative where the step releases energy. The product is the minimum in which this path ends, and may not be the lowest.", "eV": {"r²SCAN+rVV10": -1.22, "HSE06-D3(BJ)": -0.83, "rev-vdW-DF2": -0.77, "RPBE": 0.87}, "agreement": "The slab's 3 methods with dispersion agree on the sign, and span 0.45 eV, or 37% of r²SCAN+rVV10's value. RPBE, without dispersion, has the opposite sign to r²SCAN+rVV10.", "zero_point_term_to_add_eV": {"r²SCAN+rVV10": 0.07}}], "rate_constants": {"about": "log₁₀ of rates in s⁻¹ over one saddle at one site, by harmonic transition-state theory. Each takes its method's energies, and r²SCAN+rVV10's quantum vibrations of the atoms that the zero-point terms cover, with those under 50 cm⁻¹ raised to that. The spread is that of the methods with dispersion. It isn't the whole error, since tunnelling, other paths, anharmonic motion and the other atoms' entropy are left out. None is given where a barrier is too low for the theory, or from a molecule that the method binds by under 3kT. They haven't been checked against measurements, and aren't rates of growth or etching.", "tables": [{"of": "From the gas over the saddle. It's for a free site and an ideal gas at 1 Torr, and holds while adsorbed molecules mostly desorb again. None is given where they would mostly fill the site.", "rates": [{"celsius": 150, "log10_per_second": {"r²SCAN+rVV10": -12.9, "HSE06-D3(BJ)": -18.6, "rev-vdW-DF2": -13.6, "RPBE": -29.1}, "spread_in_decades": 5.7}, {"celsius": 250, "log10_per_second": {"r²SCAN+rVV10": -10.3, "HSE06-D3(BJ)": -15.0, "rev-vdW-DF2": -10.9, "RPBE": -23.4}, "spread_in_decades": 4.7}, {"celsius": 350, "log10_per_second": {"r²SCAN+rVV10": -8.6, "HSE06-D3(BJ)": -12.5, "rev-vdW-DF2": -9.1, "RPBE": -19.6}, "spread_in_decades": 3.9}]}, {"of": "From the adsorbed complex over the saddle. The molecule can desorb instead, so this doesn't rank gases by how readily they react.", "rates": [{"celsius": 150, "log10_per_second": {"r²SCAN+rVV10": -9.8, "HSE06-D3(BJ)": -15.9, "rev-vdW-DF2": -8.0, "RPBE": null}, "spread_in_decades": 7.9}, {"celsius": 250, "log10_per_second": {"r²SCAN+rVV10": -5.5, "HSE06-D3(BJ)": -10.5, "rev-vdW-DF2": -4.1, "RPBE": null}, "spread_in_decades": 6.4}, {"celsius": 350, "log10_per_second": {"r²SCAN+rVV10": -2.7, "HSE06-D3(BJ)": -6.8, "rev-vdW-DF2": -1.4, "RPBE": null}, "spread_in_decades": 5.4}]}, {"of": "Backwards from the path's end over the saddle.", "rates": [{"celsius": 150, "log10_per_second": {"r²SCAN+rVV10": -13.0, "HSE06-D3(BJ)": -14.1, "rev-vdW-DF2": -8.4, "RPBE": -4.3}, "spread_in_decades": 5.7}, {"celsius": 250, "log10_per_second": {"r²SCAN+rVV10": -7.9, "HSE06-D3(BJ)": -8.8, "rev-vdW-DF2": -4.2, "RPBE": -0.8}, "spread_in_decades": 4.6}, {"celsius": 350, "log10_per_second": {"r²SCAN+rVV10": -4.4, "HSE06-D3(BJ)": -5.2, "rev-vdW-DF2": -1.3, "RPBE": 1.5}, "spread_in_decades": 3.9}]}]}, "notes": ["A separate search over sites and conformers found no product of this equation alone that lies more than 0.05 eV below this path's.", "HSE06-D3(BJ)'s values are less sure, since the program warned of the surface before the step, the saddle, the path's end and the adsorbed complex (dispersion reference change).", "D3's coefficients for W switch near these structures, by a step of about 0.15 eV for each such atom, so HSE06-D3(BJ)'s values, and any that build on them, are less sure."], "states": {"about": "All of these are r²SCAN+rVV10's, unless a key names another method. An atom's number is its place in the cell, and a bonded neighbour is any atom within about 1.3 times the sum of the covalent radii, which at a saddle can be a mere contact. Energies count from the surface before the step, with any arriving gas far away. An imaginary wavenumber is from DFT's curvature along a direction that the optimiser's model gave, so its size is a lower limit. Stiff vibrations are the harmonic ones above 1300 cm⁻¹, of the atoms around the reacting bonds alone. A slab's gap and edges are those of the whole thin slab at its k-points, surface states and underside included, so they aren't the material's own. Those points omit Γ, so they can overstate even the slab's gap, and serve only to compare states. Where a molecule has no bound empty level, its LUMO is a state of its box. The dipole is the whole cell's, and is positive where its positive end is on top.", "in_order": [{"state": "the surface before the step", "is": "a minimum", "bonded_neighbours_Å": {"W107": "O95 1.72, O101 1.85, O121 1.88, O105 1.88, O123 1.92", "O127": "W115 1.69"}, "bader_charges_e": {"W107": 3.13, "O127": -0.79}, "gap_eV": {"r²SCAN+rVV10": 2.05, "HSE06-D3(BJ)": 2.95}, "band_edges_from_the_vacuum_eV": {"r²SCAN+rVV10": {"highest_filled": -8.37, "lowest_empty": -6.31}, "HSE06-D3(BJ)": {"highest_filled": -9.12, "lowest_empty": -6.17}}, "dipole_e_Å": -0.01}, {"state": "the arriving gas", "is": "a molecule of SO₂Cl₂", "lengths_Å": {"S129–Cl132": 2.03}, "stiff_vibrations_per_cm": [1442], "bonded_neighbours_Å": {"S129": "O131 1.42, O130 1.42, Cl133 2.03, Cl132 2.03", "Cl132": "S129 2.03"}, "bader_charges_e": {"S129": 2.97, "Cl132": -0.21}, "homo_lumo_gap_eV": {"r²SCAN+rVV10": 4.77, "HSE06-D3(BJ)": 5.97}}, {"state": "the adsorbed complex", "is": "a minimum off the path, the lowest that was found with the gas whole, which may lie at another site", "energy_eV": -0.82, "lengths_Å": {"S129–Cl132": 2.0, "O131–W107": 2.41, "S129–W107": 3.57}, "stiff_vibrations_per_cm": [1405], "bonded_neighbours_Å": {"W107": "O95 1.73, O101 1.85, O121 1.88, O105 1.90, O123 1.94, O131 2.41", "S129": "O130 1.41, O131 1.44, Cl133 2.00, Cl132 2.00", "O131": "S129 1.44, W107 2.41", "Cl132": "S129 2.00"}, "bader_charges_e": {"W107": 3.16, "S129": 2.95, "O131": -1.34, "Cl132": -0.15, "sum over the atoms from the gas": 0.04}, "gap_eV": {"r²SCAN+rVV10": 2.06, "HSE06-D3(BJ)": 2.95}, "dipole_e_Å": 0.52, "other_bonds_since_the_reactants": "W107–O131 formed"}, {"state": "the path's start", "is": "a minimum", "energy_eV": -0.5, "lengths_Å": {"Cl132–W107": 3.2, "S129–O127": 3.68, "S129–Cl132": 2.06}}, {"state": "the saddle", "is": "a saddle", "energy_eV": 1.05, "lengths_Å": {"Cl132–W107": 2.61, "S129–O127": 1.93, "S129–Cl132": 2.78}, "angles_deg": {"S129–Cl132–W107": 117, "Cl132–S129–O127": 71}, "imaginary_wavenumber_per_cm": 184, "stiff_vibrations_per_cm": [1404], "bonded_neighbours_Å": {"W107": "O95 1.75, O121 1.83, O101 1.88, O123 1.90, O105 2.00, Cl132 2.61", "O127": "W115 1.77, S129 1.93", "S129": "O130 1.42, O131 1.43, O127 1.93, Cl133 2.05", "Cl132": "W107 2.61"}, "bader_charges_e": {"W107": 3.13, "O127": -0.9, "S129": 2.96, "Cl132": -0.45, "sum over the atoms from the gas": -0.09}, "gap_eV": {"r²SCAN+rVV10": 1.55, "HSE06-D3(BJ)": 2.45}, "dipole_e_Å": -0.02}, {"state": "the path's end", "is": "a minimum", "energy_eV": -1.22, "lengths_Å": {"Cl132–W107": 2.39, "S129–O127": 1.53, "S129–Cl132": 4.13}, "stiff_vibrations_per_cm": [1366], "bonded_neighbours_Å": {"W107": "O95 1.79, O121 1.81, O101 1.87, O123 1.93, O105 2.06, Cl132 2.39", "O127": "S129 1.53, W115 2.00", "S129": "O130 1.42, O131 1.46, O127 1.53, Cl133 1.99", "Cl132": "W107 2.39"}, "bader_charges_e": {"W107": 3.12, "O127": -1.3, "S129": 3.52, "Cl132": -0.55, "sum over the atoms from the gas": 0.14}, "gap_eV": {"r²SCAN+rVV10": 1.16, "HSE06-D3(BJ)": 1.91}, "dipole_e_Å": -0.18, "other_bonds_since_the_reactants": "W110–O131 formed"}]}, "structures": {"about": "Positions in Å of the reacting groups and the atoms that hold them, with the vacuum along +z. The minima and saddles are r²SCAN+rVV10's. The slab is periodic in its plane, so two bonded atoms may be printed a cell apart.", "the path's start": "O95 9.04 6.10 17.78; O101 10.54 7.59 19.62; O105 10.80 4.98 19.68; W107 9.36 6.18 19.47; W110 9.45 0.90 19.43; W115 12.01 3.59 20.19; O121 7.97 7.31 20.06; O123 8.28 4.74 20.16; O127 11.74 3.57 21.86; S129 8.96 5.13 23.69; O130 9.32 5.35 25.05; O131 9.04 3.86 23.06; Cl132 10.08 6.46 22.58; Cl133 7.12 5.91 23.40", "the saddle": "O95 9.05 6.19 17.79; O101 10.55 7.63 19.63; O105 10.88 5.02 19.40; W107 9.30 6.23 19.52; W110 9.49 0.92 19.41; W115 12.00 3.69 19.92; O121 7.92 7.33 20.02; O123 8.29 4.68 19.96; O127 11.53 3.68 21.63; S129 10.20 3.34 22.98; O130 11.21 3.19 23.97; O131 9.58 2.32 22.20; Cl132 9.92 5.95 22.04; Cl133 8.63 4.06 24.10", "the path's end": "O95 9.14 6.16 17.75; O101 10.54 7.69 19.53; O105 10.90 5.04 19.45; W107 9.28 6.30 19.53; W110 9.50 0.94 19.40; W115 12.01 3.68 19.68; O121 7.84 7.35 19.88; O123 8.26 4.69 19.86; O127 11.40 3.38 21.56; S129 10.84 2.17 22.31; O130 11.86 1.28 22.71; O131 9.70 1.63 21.59; Cl132 9.75 6.13 21.87; Cl133 10.05 3.06 23.90"}, "run_times": ["search for a molecule's low forms with the learned potential OrbMol-v2 (5 atoms): 14 s on 8 vCPUs (AMD EPYC).", "search for the step's paths with the learned potential PET-MAD and D3(BJ) (133 atoms): 7,541 s on 16 vCPUs (AMD EPYC).", "r²SCAN+rVV10 relaxation, with the learned potential PET-MAD choosing the steps, 11 runs (128 to 133 atoms): 160 to 957 s each on 16 vCPUs (AMD EPYC, Intel Xeon).", "r²SCAN+rVV10 single point, with a search for lower electronic states, 14 runs (128 to 133 atoms): 206 to 823 s each on 16 vCPUs (AMD EPYC, Intel Xeon).", "r²SCAN+rVV10 relaxation of a molecule in the DFT code, with the learned potential PET-MAD choosing the steps (5 atoms): 28 s on 8 vCPUs (AMD EPYC).", "r²SCAN+rVV10 single point of a molecule in the DFT code, with a search for lower electronic states (5 atoms): 22 s on 8 vCPUs (AMD EPYC).", "r²SCAN+rVV10 search for saddles and their ends in the DFT code, with the learned potential PET-MAD choosing the steps (133 atoms): 5,750 s on 16 vCPUs (Intel Xeon).", "search for the lowest product with the learned potential PET-MAD and D3(BJ) (133 atoms): 1,081 s on 16 vCPUs (AMD EPYC).", "rev-vdW-DF2 single point of a molecule in the DFT code, with a search for lower electronic states (5 atoms): 23 s on 8 vCPUs (AMD EPYC).", "RPBE single point of a molecule in the DFT code, with a search for lower electronic states (5 atoms): 12 s on 8 vCPUs (AMD EPYC).", "HSE06-D3(BJ) single point of a molecule in the DFT code, with a search for lower electronic states (5 atoms): 20 s on 8 vCPUs (AMD EPYC).", "rev-vdW-DF2 single point, with a search for lower electronic states (128 atoms): 165 s on 16 vCPUs (Intel Xeon).", "RPBE single point, with a search for lower electronic states (128 atoms): 123 s on 16 vCPUs (AMD EPYC).", "HSE06-D3(BJ) single point, with a search for lower electronic states (128 atoms): 2,563 s on 16 vCPUs (Intel Xeon).", "rev-vdW-DF2 single points on 3 structures in the DFT code, with a search for lower electronic states (133 atoms): 1,803 s on 16 vCPUs (Intel Xeon).", "RPBE single points on 3 structures in the DFT code, with a search for lower electronic states (133 atoms): 690 s on 16 vCPUs (Intel Xeon 6975P-C).", "HSE06-D3(BJ) single points on 3 structures in the DFT code, with a search for lower electronic states (133 atoms): 137 s on one H100.", "r²SCAN+rVV10 force constants by finite differences in the DFT code, 4 runs (128 to 133 atoms): 836 to 8,407 s each on 16 vCPUs (AMD EPYC, Intel Xeon).", "r²SCAN+rVV10 force constants by finite differences in the DFT code (5 atoms): 74 s on 8 vCPUs (AMD EPYC)."]}